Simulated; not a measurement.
{"formula": "CaCo2SbN", "space_group": "Cmcm", "property": "magnetic moments under pressure", "method": {"name": "r²SCAN, from cells of slightly less and more volume with the shape and atoms relaxed, at 0 K", "program": "dft", "known_error": "In our tests of r²SCAN on three strongly magnetic metals, the net moment's fall with pressure was within 12% of the measured one in two of them, but three times too small in YFe₂, and in 29 crystals whose d ln m/d ln V was 1 or more, another meta-GGA found no magnetic order in half, and typically differed by a factor of two in the rest."}, "notes": ["The values leave out spin–orbit coupling.", "The remaining notes are on the crystal's structure and ground state.", "r²SCAN can give a metal moments that are too large, or that the real one lacks, and can choose the wrong order.", "r²SCAN puts the magnetic metals Cr, Fe and Co too low in energy beside many of their compounds, so this crystal's energy above the hull may be too high."], "structure": {"cell": {"a": 3.869, "b": 11.712, "c": 6.872}, "sites": [["Ca", "4c", 0, 0.4615, 0.25], ["Co", "8f", 0, 0.1437, 0.0587], ["Sb", "4c", 0, 0.7349, 0.25], ["N", "4a", 0, 0, 0]], "relaxed_in": "r²SCAN", "starting_structure": "a calculated one from the Alexandria database"}, "values": {"log_moment_slope_with_log_volume": 3.22, "hydrostatic_bulk_modulus_GPa": 90.2}, "ground_state": {"method": "r²SCAN", "program": "dft", "energy_above_hull_meV_per_atom": 36, "magnetic_order": "antiferromagnetic"}, "notes_on_the_results": {"notes": ["With 2% less and more volume (steps of 0.02 in ln V), and the shape and atoms relaxed, in the same magnetic order, the pressure changes by +1.89 and −1.72 GPa, which is a bulk modulus of 90.2 GPa. Each 1% of volume changes a by 0.41%, b by 0.33% and c by 0.26%.", "The integral of the spin density's size, which is 0.56 μB per atom, changes by −6.87% when squeezed and by +6.03% when stretched, so d ln m/d ln V is 3.22."]}, "run_times": {"this_property": ["r²SCAN relaxation in a fixed cell, 6 runs (10 atoms, 540 k-points, spin-polarised): from 36 s (2 steps) to 1.7 min (3 steps) on 16 vCPUs, summing to 5.7 min."]}}